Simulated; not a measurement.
{"formula": "KNa2BaFeTi3Si4O18", "space_group": "P1", "property": "electric field gradients and quadrupole couplings", "method": {"name": "r²SCAN+U (U = 2.5 eV on Fe and 1.4 eV on Ti)", "program": "dft", "known_error": "In our tests on 74 crystals, none a known magnet or with a U, 83 quadrupole couplings lay typically 10% from the measured ones, but small ones can be far off, and in four salts with nearly degenerate d orbitals Fe's Mössbauer splittings were mostly 1.6 to 3 times too large."}, "notes": ["The gradients are for atoms at rest. Vzz is the tensor's principal value of largest size. A coupling is the size of eQVzz/h, for the isotope's tabulated quadrupole moment Q (Stone, IAEA, INDC(NDS)-0833, 2021). A site's number counts its element's sites in the structure's order.", "The gradients are those of the magnetic state, whose order, uneven filling of the orbitals or slight distortion can give a site a gradient or an asymmetry that the structure's symmetry forbids. Where it makes a site's atoms differ, the largest is given. An NQR line leaves out the hyperfine field of that order, which would split it.", "The remaining notes are on the crystal's structure and ground state.", "In our tests on oxides, the gap in r²SCAN with a U missed measured ones by 0.5 eV on average, and was about as often too wide as too narrow.", "r²SCAN+U can choose the wrong magnetic order, or give one to a crystal that really has none."], "caution": "Some of these results are doubtful; see the notes after them.", "values": {"sites": {"K": {"Vzz_1e21_V_per_m2": 1.26, "asymmetry": 0.99, "isotope": "39K", "quadrupole_coupling_size_MHz": 1.84, "highest_NQR_line_MHz": 1.06}, "Na1": {"Vzz_1e21_V_per_m2": 1.34, "asymmetry": 0.59, "Vzz_axis": "at 89° to its shortest bond (to O)", "isotope": "23Na", "quadrupole_coupling_size_MHz": 3.38, "highest_NQR_line_MHz": 1.78}, "Na2": {"Vzz_1e21_V_per_m2": 1.3, "asymmetry": 0.69, "Vzz_axis": "at 89° to its shortest bond (to O)", "isotope": "23Na", "quadrupole_coupling_size_MHz": 3.26, "highest_NQR_line_MHz": 1.76}, "Ba": {"Vzz_1e21_V_per_m2": -5.6, "asymmetry": 0.61, "isotope": "137Ba", "quadrupole_coupling_size_MHz": 32.0, "highest_NQR_line_MHz": 16.9}, "Fe": {"Vzz_1e21_V_per_m2": 6.33, "asymmetry": 0.53}, "Ti1": {"Vzz_1e21_V_per_m2": 3.35, "asymmetry": 0.46, "isotope": "49Ti", "quadrupole_coupling_size_MHz": 20.0, "highest_NQR_line_MHz": 4.19}, "Ti2": {"Vzz_1e21_V_per_m2": 3.31, "asymmetry": 0.21, "isotope": "49Ti", "quadrupole_coupling_size_MHz": 19.8, "highest_NQR_line_MHz": 4.22}, "Ti3": {"Vzz_1e21_V_per_m2": -11.7, "asymmetry": 0.15, "isotope": "49Ti", "quadrupole_coupling_size_MHz": 69.6, "highest_NQR_line_MHz": 14.9}, "Si1": {"Vzz_1e21_V_per_m2": 1.53, "asymmetry": 0.63}, "Si2": {"Vzz_1e21_V_per_m2": 1.89, "asymmetry": 0.11}, "Si3": {"Vzz_1e21_V_per_m2": 3.05, "asymmetry": 0.07}, "Si4": {"Vzz_1e21_V_per_m2": 2.83, "asymmetry": 0.39}, "O1": {"Vzz_1e21_V_per_m2": 2.43, "asymmetry": 0.59, "isotope": "17O", "quadrupole_coupling_size_MHz": 1.51, "highest_NQR_line_MHz": 0.426}, "O2": {"Vzz_1e21_V_per_m2": 2.46, "asymmetry": 0.28, "isotope": "17O", "quadrupole_coupling_size_MHz": 1.52, "highest_NQR_line_MHz": 0.449}, "O3": {"Vzz_1e21_V_per_m2": 5.5, "asymmetry": 0.34, "isotope": "17O", "quadrupole_coupling_size_MHz": 3.4, "highest_NQR_line_MHz": 1.0}, "O4": {"Vzz_1e21_V_per_m2": 5.39, "asymmetry": 0.42, "isotope": "17O", "quadrupole_coupling_size_MHz": 3.34, "highest_NQR_line_MHz": 0.969}, "O5": {"Vzz_1e21_V_per_m2": 5.63, "asymmetry": 0.58, "isotope": "17O", "quadrupole_coupling_size_MHz": 3.49, "highest_NQR_line_MHz": 0.988}, "O6": {"Vzz_1e21_V_per_m2": 5.75, "asymmetry": 0.52, "isotope": "17O", "quadrupole_coupling_size_MHz": 3.56, "highest_NQR_line_MHz": 1.02}, "O7": {"Vzz_1e21_V_per_m2": 2.34, "asymmetry": 0.33, "isotope": "17O", "quadrupole_coupling_size_MHz": 1.45, "highest_NQR_line_MHz": 0.426}, "O8": {"Vzz_1e21_V_per_m2": 2.64, "asymmetry": 0.76, "isotope": "17O", "quadrupole_coupling_size_MHz": 1.64, "highest_NQR_line_MHz": 0.451}, "O9": {"Vzz_1e21_V_per_m2": 7.6, "asymmetry": 0.41, "isotope": "17O", "quadrupole_coupling_size_MHz": 4.7, "highest_NQR_line_MHz": 1.37}, "O10": {"Vzz_1e21_V_per_m2": 4.68, "asymmetry": 0.59, "isotope": "17O", "quadrupole_coupling_size_MHz": 2.89, "highest_NQR_line_MHz": 0.82}, "O11": {"Vzz_1e21_V_per_m2": 5.04, "asymmetry": 0.53, "isotope": "17O", "quadrupole_coupling_size_MHz": 3.12, "highest_NQR_line_MHz": 0.891}, "O12": {"Vzz_1e21_V_per_m2": 5.54, "asymmetry": 0.48, "isotope": "17O", "quadrupole_coupling_size_MHz": 3.43, "highest_NQR_line_MHz": 0.988}, "O13": {"Vzz_1e21_V_per_m2": 5.58, "asymmetry": 0.46, "isotope": "17O", "quadrupole_coupling_size_MHz": 3.46, "highest_NQR_line_MHz": 0.999}, "O14": {"Vzz_1e21_V_per_m2": 5.84, "asymmetry": 0.56, "isotope": "17O", "quadrupole_coupling_size_MHz": 3.61, "highest_NQR_line_MHz": 1.03}, "O15": {"Vzz_1e21_V_per_m2": 5.77, "asymmetry": 0.63, "isotope": "17O", "quadrupole_coupling_size_MHz": 3.57, "highest_NQR_line_MHz": 1.0}, "O16": {"Vzz_1e21_V_per_m2": 4.99, "asymmetry": 0.63, "isotope": "17O", "quadrupole_coupling_size_MHz": 3.09, "highest_NQR_line_MHz": 0.869}, "O17": {"Vzz_1e21_V_per_m2": 4.51, "asymmetry": 0.54, "isotope": "17O", "quadrupole_coupling_size_MHz": 2.79, "highest_NQR_line_MHz": 0.797}, "O18": {"Vzz_1e21_V_per_m2": 7.16, "asymmetry": 0.34, "isotope": "17O", "quadrupole_coupling_size_MHz": 4.43, "highest_NQR_line_MHz": 1.3}}}, "structure": {"cell": {"a": 5.352, "b": 7.071, "c": 10.711, "alpha": 70.6, "beta": 83.88, "gamma": 90.02}, "sites": [["K", "1a", -0.0003, -0.0049, -0.0016], ["Na", "1a", 0.237, 0.979, 0.5645], ["Na", "1a", 0.7365, 0.7205, 0.5658], ["Ba", "1a", 0.4783, 0.4364, 0.1227], ["Fe", "1a", 0.239, 0.4443, 0.5624], ["Ti", "1a", 0.0373, 0.5643, 0.8478], ["Ti", "1a", 0.4411, 0.8537, 0.2778], ["Ti", "1a", 0.7364, 0.2226, 0.5646], ["Si", "1a", 0.5265, 0.2912, 0.845], ["Si", "1a", 0.5438, 0.864, 0.8374], ["Si", "1a", 0.9351, 0.1383, 0.2915], ["Si", "1a", 0.9475, 0.5797, 0.2834], ["O", "1a", 0.0142, 0.2194, 0.6552], ["O", "1a", 0.0844, 0.6242, 0.6771], ["O", "1a", 0.2011, 0.0692, 0.2388], ["O", "1a", 0.21, 0.7029, 0.2148], ["O", "1a", 0.2668, 0.3504, 0.914], ["O", "1a", 0.2841, 0.7315, 0.891], ["O", "1a", 0.396, 0.7414, 0.448], ["O", "1a", 0.4636, 0.3154, 0.4661], ["O", "1a", 0.5224, 0.0451, 0.9018], ["O", "1a", 0.5386, 0.376, 0.6831], ["O", "1a", 0.583, 0.9619, 0.6766], ["O", "1a", 0.698, 0.0724, 0.232], ["O", "1a", 0.7081, 0.7003, 0.2231], ["O", "1a", 0.7623, 0.3614, 0.9038], ["O", "1a", 0.7799, 0.734, 0.8957], ["O", "1a", 0.8926, 0.0747, 0.4513], ["O", "1a", 0.935, 0.5019, 0.4442], ["O", "1a", 0.9549, 0.3875, 0.2261]], "relaxed_in": "r²SCAN+U (U = 2.5 eV on Fe and 1.4 eV on Ti)", "starting_structure": "a calculated one from the Materials Project"}, "ground_state": {"method": "r²SCAN+U", "program": "dft", "energy_above_hull_meV_per_atom": 9, "magnetic_order": "antiferromagnetic"}, "notes_on_the_results": {"notes": ["Where the asymmetry is near 1, Vzz's sign and axis say little."]}, "run_times": {"this_property": ["r²SCAN+U single point with electric field gradients (60 atoms, 63 k-points, spin-polarised): 5.7 min on 16 vCPUs (Intel Xeon)."]}}